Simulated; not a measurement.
{"series": "dissociative adsorption, as the cover of the other sites changes (reaction: Ge₂H₆(g) → Ge₂H₅* + H*; crystal: Si; face: (001)-2×1; at the two atoms of one dimer (bare Si and bare Ge))", "what_changes": "the cover of the other sites", "about": "These values are gathered from the members' own records, and the series may have further members that aren't given here. A pair of members is compared in the methods that have both. The methods disagree on it if two put it in opposite orders, each by more than any stated margin, and it's otherwise too close to tell if one is within that margin. Signs are counted likewise. A percentage is null where the mean size is within the margin. Agreement between methods doesn't show that they're right.", "quantities": [{"quantity": "the barrier from the lowest earlier minimum on the surface to the saddle, in eV", "methods_and_checks": ["Plane-wave PAW DFT on slabs in the DFT code, with no zero-point terms. A learned potential proposed the structures, r²SCAN+rVV10 converged them, and any other method is a single point on those. This sort of step missed our check against measurements. Against 3 measured activation energies of hydrides' and HCl's sticking on Si(001) and Ge(001), with zero-point terms added and the lowest of our mechanisms for each, r²SCAN+rVV10 was off by 0.33 eV on average (98% of their mean size), and too low in each. On the same structures the error was 0.26 eV (77%) in HSE06-D3(BJ), 0.21 eV (62%) in rev-vdW-DF2, 0.19 eV (57%) in RPBE. An apparent activation energy of sticking is only a rough measure of the saddle's energy from the gas. RPBE has no dispersion term, so can put a state that dispersion binds, as it does a large adsorbed molecule, far too high. The methods' agreement is therefore also counted without it."], "members": [{"member": "H", "r²SCAN+rVV10": 0.29, "HSE06-D3(BJ)": 0.32, "rev-vdW-DF2": 0.32, "RPBE": 0.3, "ωB97M-V": 0.45}, {"member": "none", "note": "Its own record lists a doubt.", "r²SCAN+rVV10": 0.41, "HSE06-D3(BJ)": 0.47, "rev-vdW-DF2": 0.44, "RPBE": 0.33}], "agreement": {"margin": 0.03, "all methods but RPBE": {"on_each_member's_sign": {"agree": 2, "disagree": 0}, "on_each_pair's_order": {"agree": 1, "disagree": 0}}, "all methods": {"on_each_member's_sign": {"agree": 2, "disagree": 0}, "on_each_pair's_order": {"agree": 0, "disagree": 0, "too_close_to_tell": 1}}, "HSE06-D3(BJ) against r²SCAN+rVV10": {"on_each_member's_sign": {"agree": 2, "disagree": 0}, "on_each_pair's_order": {"agree": 1, "disagree": 0}, "mean_difference": 0.045, "mean_absolute_difference_as_percent_of_the_mean_size": 12.9, "mean_absolute_difference_in_changes_between_members_as_percent_of_their_mean_size": 25.0}, "rev-vdW-DF2 against r²SCAN+rVV10": {"on_each_member's_sign": {"agree": 2, "disagree": 0}, "on_each_pair's_order": {"agree": 1, "disagree": 0}, "mean_difference": 0.03, "mean_absolute_difference_as_percent_of_the_mean_size": 8.6, "mean_absolute_difference_in_changes_between_members_as_percent_of_their_mean_size": 0.0}, "RPBE against r²SCAN+rVV10": {"on_each_member's_sign": {"agree": 2, "disagree": 0}, "on_each_pair's_order": {"agree": 0, "disagree": 0, "too_close_to_tell": 1}, "mean_difference": -0.035, "mean_absolute_difference_as_percent_of_the_mean_size": 12.9, "mean_absolute_difference_in_changes_between_members_as_percent_of_their_mean_size": 75.0}}}, {"quantity": "the largest rise on the whole way from the reactants to the products, any desorption included, in eV", "methods_and_checks": ["Plane-wave PAW DFT on slabs in the DFT code, with no zero-point terms. A learned potential proposed the structures, r²SCAN+rVV10 converged them, and any other method is a single point on those. This sort of step missed our check against measurements. Against 3 measured activation energies of hydrides' and HCl's sticking on Si(001) and Ge(001), with zero-point terms added and the lowest of our mechanisms for each, r²SCAN+rVV10 was off by 0.33 eV on average (98% of their mean size), and too low in each. On the same structures the error was 0.26 eV (77%) in HSE06-D3(BJ), 0.21 eV (62%) in rev-vdW-DF2, 0.19 eV (57%) in RPBE. An apparent activation energy of sticking is only a rough measure of the saddle's energy from the gas. RPBE has no dispersion term, so can put a state that dispersion binds, as it does a large adsorbed molecule, far too high. The methods' agreement is therefore also counted without it."], "members": [{"member": "H", "r²SCAN+rVV10": 0.29, "HSE06-D3(BJ)": 0.32, "rev-vdW-DF2": 0.32, "RPBE": 0.37, "ωB97M-V": 0.45}, {"member": "none", "note": "Its own record lists a doubt.", "r²SCAN+rVV10": 0.41, "HSE06-D3(BJ)": 0.47, "rev-vdW-DF2": 0.44, "RPBE": 0.36}], "agreement": {"margin": 0.03, "all methods but RPBE": {"on_each_member's_sign": {"agree": 2, "disagree": 0}, "on_each_pair's_order": {"agree": 1, "disagree": 0}}, "all methods": {"on_each_member's_sign": {"agree": 2, "disagree": 0}, "on_each_pair's_order": {"agree": 0, "disagree": 0, "too_close_to_tell": 1}}, "HSE06-D3(BJ) against r²SCAN+rVV10": {"on_each_member's_sign": {"agree": 2, "disagree": 0}, "on_each_pair's_order": {"agree": 1, "disagree": 0}, "mean_difference": 0.045, "mean_absolute_difference_as_percent_of_the_mean_size": 12.9, "mean_absolute_difference_in_changes_between_members_as_percent_of_their_mean_size": 25.0}, "rev-vdW-DF2 against r²SCAN+rVV10": {"on_each_member's_sign": {"agree": 2, "disagree": 0}, "on_each_pair's_order": {"agree": 1, "disagree": 0}, "mean_difference": 0.03, "mean_absolute_difference_as_percent_of_the_mean_size": 8.6, "mean_absolute_difference_in_changes_between_members_as_percent_of_their_mean_size": 0.0}, "RPBE against r²SCAN+rVV10": {"on_each_member's_sign": {"agree": 2, "disagree": 0}, "on_each_pair's_order": {"agree": 0, "disagree": 0, "too_close_to_tell": 1}, "mean_difference": 0.015, "mean_absolute_difference_as_percent_of_the_mean_size": 18.6, "mean_absolute_difference_in_changes_between_members_as_percent_of_their_mean_size": 108.3}}}, {"quantity": "the saddle's energy from the gas, in eV", "methods_and_checks": ["Plane-wave PAW DFT on slabs in the DFT code, with no zero-point terms. A learned potential proposed the structures, r²SCAN+rVV10 converged them, and any other method is a single point on those. This sort of step missed our check against measurements. Against 3 measured activation energies of hydrides' and HCl's sticking on Si(001) and Ge(001), with zero-point terms added and the lowest of our mechanisms for each, r²SCAN+rVV10 was off by 0.33 eV on average (98% of their mean size), and too low in each. On the same structures the error was 0.26 eV (77%) in HSE06-D3(BJ), 0.21 eV (62%) in rev-vdW-DF2, 0.19 eV (57%) in RPBE. An apparent activation energy of sticking is only a rough measure of the saddle's energy from the gas. RPBE has no dispersion term, so can put a state that dispersion binds, as it does a large adsorbed molecule, far too high. The methods' agreement is therefore also counted without it."], "members": [{"member": "H", "r²SCAN+rVV10": -0.26, "HSE06-D3(BJ)": -0.39, "rev-vdW-DF2": -0.19, "RPBE": 0.37, "ωB97M-V": -0.2}, {"member": "none", "note": "Its own record lists a doubt.", "r²SCAN+rVV10": -0.36, "HSE06-D3(BJ)": -0.5, "rev-vdW-DF2": -0.28, "RPBE": 0.36}], "agreement": {"margin": 0.03, "all methods but RPBE": {"on_each_member's_sign": {"agree": 2, "disagree": 0}, "on_each_pair's_order": {"agree": 1, "disagree": 0}}, "all methods": {"on_each_member's_sign": {"agree": 0, "disagree": 2}, "on_each_pair's_order": {"agree": 0, "disagree": 0, "too_close_to_tell": 1}}, "HSE06-D3(BJ) against r²SCAN+rVV10": {"on_each_member's_sign": {"agree": 2, "disagree": 0}, "on_each_pair's_order": {"agree": 1, "disagree": 0}, "mean_difference": -0.135, "mean_absolute_difference_as_percent_of_the_mean_size": 43.5, "mean_absolute_difference_in_changes_between_members_as_percent_of_their_mean_size": 10.0}, "rev-vdW-DF2 against r²SCAN+rVV10": {"on_each_member's_sign": {"agree": 2, "disagree": 0}, "on_each_pair's_order": {"agree": 1, "disagree": 0}, "mean_difference": 0.075, "mean_absolute_difference_as_percent_of_the_mean_size": 24.2, "mean_absolute_difference_in_changes_between_members_as_percent_of_their_mean_size": 10.0}, "RPBE against r²SCAN+rVV10": {"on_each_member's_sign": {"agree": 0, "disagree": 2}, "on_each_pair's_order": {"agree": 0, "disagree": 0, "too_close_to_tell": 1}, "mean_difference": 0.675, "mean_absolute_difference_as_percent_of_the_mean_size": 217.7, "mean_absolute_difference_in_changes_between_members_as_percent_of_their_mean_size": 90.0}}}, {"quantity": "the adsorption energy, in eV", "methods_and_checks": ["Plane-wave PAW DFT on slabs in the DFT code, with no zero-point terms. A learned potential proposed the structures, r²SCAN+rVV10 converged them, and any other method is a single point on those. This sort of step missed our check against measurements. Against 3 measured activation energies of hydrides' and HCl's sticking on Si(001) and Ge(001), with zero-point terms added and the lowest of our mechanisms for each, r²SCAN+rVV10 was off by 0.33 eV on average (98% of their mean size), and too low in each. On the same structures the error was 0.26 eV (77%) in HSE06-D3(BJ), 0.21 eV (62%) in rev-vdW-DF2, 0.19 eV (57%) in RPBE. An apparent activation energy of sticking is only a rough measure of the saddle's energy from the gas. RPBE has no dispersion term, so can put a state that dispersion binds, as it does a large adsorbed molecule, far too high. The methods' agreement is therefore also counted without it."], "members": [{"member": "H", "r²SCAN+rVV10": -0.55, "HSE06-D3(BJ)": -0.71, "rev-vdW-DF2": -0.5, "RPBE": 0.07, "ωB97M-V": -0.65}, {"member": "none", "note": "Its own record lists a doubt.", "r²SCAN+rVV10": -0.77, "HSE06-D3(BJ)": -0.97, "rev-vdW-DF2": -0.72, "RPBE": 0.03}], "agreement": {"margin": 0.03, "all methods but RPBE": {"on_each_member's_sign": {"agree": 2, "disagree": 0}, "on_each_pair's_order": {"agree": 1, "disagree": 0}}, "all methods": {"on_each_member's_sign": {"agree": 0, "disagree": 1, "too_close_to_tell": 1}, "on_each_pair's_order": {"agree": 1, "disagree": 0}}, "HSE06-D3(BJ) against r²SCAN+rVV10": {"on_each_member's_sign": {"agree": 2, "disagree": 0}, "on_each_pair's_order": {"agree": 1, "disagree": 0}, "mean_difference": -0.18, "mean_absolute_difference_as_percent_of_the_mean_size": 27.3, "mean_absolute_difference_in_changes_between_members_as_percent_of_their_mean_size": 18.2}, "rev-vdW-DF2 against r²SCAN+rVV10": {"on_each_member's_sign": {"agree": 2, "disagree": 0}, "on_each_pair's_order": {"agree": 1, "disagree": 0}, "mean_difference": 0.05, "mean_absolute_difference_as_percent_of_the_mean_size": 7.6, "mean_absolute_difference_in_changes_between_members_as_percent_of_their_mean_size": 0.0}, "RPBE against r²SCAN+rVV10": {"on_each_member's_sign": {"agree": 0, "disagree": 1, "too_close_to_tell": 1}, "on_each_pair's_order": {"agree": 1, "disagree": 0}, "mean_difference": 0.71, "mean_absolute_difference_as_percent_of_the_mean_size": 107.6, "mean_absolute_difference_in_changes_between_members_as_percent_of_their_mean_size": 81.8}}}, {"quantity": "the reaction energy, in eV", "methods_and_checks": ["Plane-wave PAW DFT on slabs in the DFT code, with no zero-point terms. A learned potential proposed the structures, r²SCAN+rVV10 converged them, and any other method is a single point on those. This sort of step missed our check against measurements. Against 3 measured activation energies of hydrides' and HCl's sticking on Si(001) and Ge(001), with zero-point terms added and the lowest of our mechanisms for each, r²SCAN+rVV10 was off by 0.33 eV on average (98% of their mean size), and too low in each. On the same structures the error was 0.26 eV (77%) in HSE06-D3(BJ), 0.21 eV (62%) in rev-vdW-DF2, 0.19 eV (57%) in RPBE. An apparent activation energy of sticking is only a rough measure of the saddle's energy from the gas. RPBE has no dispersion term, so can put a state that dispersion binds, as it does a large adsorbed molecule, far too high. The methods' agreement is therefore also counted without it."], "members": [{"member": "H", "r²SCAN+rVV10": -2.42, "HSE06-D3(BJ)": -2.6, "rev-vdW-DF2": -2.15, "RPBE": -1.45, "ωB97M-V": -2.6}, {"member": "none", "note": "Its own record lists a doubt.", "r²SCAN+rVV10": -2.47, "HSE06-D3(BJ)": -2.62, "rev-vdW-DF2": -2.19, "RPBE": -1.45}], "agreement": {"margin": 0.03, "all methods but RPBE": {"on_each_member's_sign": {"agree": 2, "disagree": 0}, "on_each_pair's_order": {"agree": 0, "disagree": 0, "too_close_to_tell": 1}}, "all methods": {"on_each_member's_sign": {"agree": 2, "disagree": 0}, "on_each_pair's_order": {"agree": 0, "disagree": 0, "too_close_to_tell": 1}}, "HSE06-D3(BJ) against r²SCAN+rVV10": {"on_each_member's_sign": {"agree": 2, "disagree": 0}, "on_each_pair's_order": {"agree": 0, "disagree": 0, "too_close_to_tell": 1}, "mean_difference": -0.165, "mean_absolute_difference_as_percent_of_the_mean_size": 6.7, "mean_absolute_difference_in_changes_between_members_as_percent_of_their_mean_size": 60.0}, "rev-vdW-DF2 against r²SCAN+rVV10": {"on_each_member's_sign": {"agree": 2, "disagree": 0}, "on_each_pair's_order": {"agree": 1, "disagree": 0}, "mean_difference": 0.275, "mean_absolute_difference_as_percent_of_the_mean_size": 11.2, "mean_absolute_difference_in_changes_between_members_as_percent_of_their_mean_size": 20.0}, "RPBE against r²SCAN+rVV10": {"on_each_member's_sign": {"agree": 2, "disagree": 0}, "on_each_pair's_order": {"agree": 0, "disagree": 0, "too_close_to_tell": 1}, "mean_difference": 0.995, "mean_absolute_difference_as_percent_of_the_mean_size": 40.7, "mean_absolute_difference_in_changes_between_members_as_percent_of_their_mean_size": 100.0}}}]}